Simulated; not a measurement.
{"formula": "GeTe", "space_group": "Fm-3m", "property": "quasiparticle band gap", "method": {"name": "G₀W₀ from HSE06, without phonons or spin–orbit coupling", "program": "dft", "known_error": "In our tests on six crystals whose gaps in r²SCAN are too narrow to start from, G₀W₀ from HSE06 without spin–orbit coupling was 0.1 to 0.5 eV wider than the measured gap."}, "notes": ["Spin–orbit coupling on Te can narrow the gap by tenths of an eV or more where its p or d states form a band edge, above all a degenerate one.", "The DFT code gives the quasiparticle levels, and our own scripts extrapolate them in plane waves and k-points and interpolate them onto a denser mesh of k-points.", "The remaining notes are on the crystal's structure and ground state.", "A real form can lie above another if it is made at high pressure or temperature. DFT can also misrank two forms, as r²SCAN puts rutile above anatase, and hcp Co above bcc."], "caution": "The crystal's structure or ground state is in some doubt; see the notes after the results.", "values": {"band_gap_eV": 0.37, "gap_type": "direct", "valence_top_at": "L", "conduction_bottom_at": "L", "least_direct_gap_eV": 0.37, "numerical_error_eV": 0.1, "quasiparticle_weight_at_valence_top": 0.78, "quasiparticle_weight_at_conduction_bottom": 0.78, "gap_between_the_same_states_in_HSE06_eV": 0.43, "gap_between_the_same_states_with_bare_exchange_eV": 2.8, "band_gap_with_spin_orbit_eV": null}, "measured": ["Measured on GeTe (distorted rock salt, R3m): band gap 0.6 eV.", "Measured on GeTe (R3m): optical gap 0.8 eV (crystalline, approximate absorption edge, probably Burstein-shifted above the true gap)."], "structure": {"cell": {"a": 5.945}, "sites": [["Ge", "4a", 0, 0, 0], ["Te", "4b", 0.5, 0.5, 0.5]], "relaxed_in": "r²SCAN+rVV10", "starting_structure": "a calculated one from the Materials Project"}, "ground_state": {"method": "r²SCAN+rVV10", "program": "dft", "energy_above_hull_meV_per_atom": 49, "band_gap_eV": 0.12, "band_gap_with_spin_orbit_eV": 0.0, "magnetic_order": "none"}, "notes_on_the_results": {"notes": ["On 343 k-points, with the screening and the empty bands cut off at 100 eV, G₀W₀'s gap is an unconverged 0.29 eV. Extrapolating the mesh, from 128 and 343 points, changes that by +0.01 eV. Extrapolating the basis, by runs with harder PAW files and cutoffs of up to 600 eV on a coarser mesh, changes it by +0.07 eV. The numerical error is about ±0.10 eV, mostly from carrying the basis's effect from the coarser mesh to the edge states.", "The gap with spin–orbit coupling isn't given as a value. The coupling leaves r²SCAN with little or no gap. Adding its shifts all the same would leave 0.26 eV, which may be far out.", "The remaining notes are on the crystal's structure and ground state.", "The crystal lies 49 meV per atom above another structure of this formula, one from Alexandria in space group R-3m, whose strongest bonds, judged by their lengths, form layers."]}, "run_times": {"this_property": ["G₀W₀@HSE06 quasiparticle energies with their ground state, 3 runs (2 atoms, 134 bands, 100 eV screening cutoff): from 7 s (2×2×2 k-mesh) to 20 s (7×7×7 k-mesh) on 4 vCPUs (AMD EPYC), summing to 40 s.", "G₀W₀@HSE06 quasiparticle energies with their ground state, 3 runs (2 atoms, 2×2×2 k-mesh): from 8 s (515 bands, 260 eV screening cutoff) to 13 s (969 bands, 400 eV screening cutoff) on 16 vCPUs (AMD EPYC), summing to 33 s.", "r²SCAN+rVV10 single point with band energies (2 atoms, 432 k-points, bands at 26 k-points): 3 s on 4 vCPUs (AMD EPYC).", "r²SCAN single point, 2 runs (2 atoms): 4 s (6×6×6 k-mesh) and 5 s (9×9×9 k-mesh) on 4 vCPUs (AMD EPYC).", "r²SCAN single point with band energies, 6 runs (2 atoms, 432 k-points): from 3 s (bands at 34 k-points) to 5 s (bands at 97 k-points) on 4 vCPUs (AMD EPYC), summing to 22 s.", "r²SCAN+SOC single point with band energies (2 atoms, 7×7×7 k-mesh, with a search for the band edges over many further k-points): 4 s on 4 vCPUs (AMD EPYC).", "Together these used 14 vCPU-minutes."]}}